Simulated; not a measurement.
{"formula": "Na3ScF7", "space_group": "Cm", "property": "band gap", "method": {"name": "HSE06, without phonons or spin–orbit coupling", "program": "dft", "known_error": "In our tests HSE06 and r²SCAN disagreed on which magnets are half-metals, as on Co₂MnSi and Co₂FeSi, and we have no test of one spin's gap against measurement."}, "notes": ["HSE06 exaggerates a metal's splitting of the spins, and can make a half-metal of one that really has no such gap, or no moments.", "The calculation keeps the crystal's symmetry, so it could miss a gap that needs orbitals or charges to order, or atoms to pair.", "The remaining notes are on the crystal's structure and ground state.", "r²SCAN can give a metal moments that are too large, or that the real one lacks, and can choose the wrong order."], "caution": "The crystal's structure or ground state is in some doubt; see the notes after the results.", "values": {"band_gap_eV": 0.0, "gap_of_one_spin_eV": 9.54, "sizes_of_the_largest_moments_within_atomic_spheres_μB": {"F": 0.26}}, "structure": {"cell": {"a": 7.924, "b": 7.708, "c": 5.948, "beta": 129.32}, "sites": [["Na", "2a", 0, 0, 0], ["Na", "4b", 0.0002, 0.2752, 0.4348], ["Sc", "2a", 0.438, 0, 0.8709], ["F", "2a", 0.1279, 0, 0.4822], ["F", "2a", 0.3159, 0, 0.082], ["F", "2a", 0.629, 0, 0.758], ["F", "4b", 0.1459, 0.3131, 0.1941], ["F", "4b", 0.3866, 0.2588, 0.7196]], "relaxed_in": "r²SCAN", "starting_structure": "a calculated one from the Alexandria database"}, "ground_state": {"method": "r²SCAN", "program": "dft", "energy_above_hull_meV_per_atom": 55, "band_gap_eV": 0.0, "magnetic_order": "ferromagnetic", "kind_of_order_is_decided_in_this_method": false}, "notes_on_the_results": {"notes": ["The bands touch, cross or nearly do, so any gap is under 0.05 eV.", "The band edges aren't followed once the gap has closed, so how far the bands overlap or have crossed is unknown.", "It is a half-metal in HSE06: the majority spin has a gap of 9.54 eV, with the Fermi level about 1.9 eV above the gap's lower edge.", "In r²SCAN it is a half-metal too.", "The remaining notes are on the crystal's structure and ground state.", "The magnetic order is undecided, since the lowest states are too close to rank with confidence.", "The crystal's carriers and moments are those of holes in its anions' p bands. A functional without exact exchange spreads such holes too far, and so can a hybrid on the same symmetric structure. A real crystal would probably trap them, on single anions or in bonds between two, and not be a magnetic metal."]}, "run_times": {"this_property": ["HSE06 single point with band energies, 7 runs (11 atoms, 5×5×5 k-mesh, spin-polarised): from 52 s (bands at 7 k-points) to 81 s (bands at 15 k-points) on 16 vCPUs (Intel Xeon), summing to 8.3 min."]}}